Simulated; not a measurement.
{"series": "Ti(N(CH3)2)Cl2*, on the clean faces of conductors", "what_changes": "the face", "about": "These values are gathered from the members' own records, and the series may have further members that aren't given here. A pair of members is compared in the methods that have both. The methods disagree on it if two put it in opposite orders, each by more than any stated margin, and it's otherwise too close to tell if one is within that margin. Signs are counted likewise. A percentage is null where the mean size is within the margin. Agreement between methods doesn't show that they're right.", "quantities": [{"quantity": "the energy of Ti(solid) + 2 CH4(g) + NH3(g) + 2 HCl(g) → Ti(N(CH3)2)Cl2* + 3.5 H2(g), in eV", "methods_and_checks": ["Plane-wave PAW DFT. rev-vdW-DF2 made the structures and vibrations, from starts that learned potentials proposed, and r²SCAN+rVV10, optB88-vdW and RPBE are single points on those structures. optB88-vdW is close kin to rev-vdW-DF2, so their agreement shows little, and RPBE has no dispersion, so it binds large fragments too weakly. A star marks what is adsorbed. Each fragment is alone in its cell on a clean face, where a film that grows is crowded and rough. Energies are electronic, with no zero-point energy unless they say so. Against 9 binding energies of H, O and small molecules on Ru, Rh and Ir, derived from measurements, the mean absolute error was 0.33 eV (29% of the mean size) in rev-vdW-DF2, 0.49 (43%) in r²SCAN+rVV10, 0.33 (29%) in optB88-vdW and 0.29 (25%) in RPBE. In rev-vdW-DF2, all of them were too strong. RPBE's error is mostly that of NH₃ and two alkanes, which it binds too weakly or not at all. In rev-vdW-DF2, 7 differences between them of over 0.2 eV (0.61 on average) were 25% off, and 100% had the right sign. So rev-vdW-DF2 missed our pass mark (0.2 eV and 25%, with differences under 50% off and 85% right in sign). Trends between faces are barely tested. No measured case had a halogen, a precursor or a large ligand, or was on Mo or a compound. In all 26 whole reactions that were checked against tabulated enthalpies (of metal halides, carbonyls and RuO₄), all four methods put the way from the gaseous precursor to the film too far uphill, by a mean 1.6 to 1.9 eV a molecule (47% to 57% of the mean size). Their spread doesn't show this error, and how it's shared among the steps is unknown."], "members": [{"member": "Al₃Ti(110)", "rev-vdW-DF2": -3.02, "r²SCAN+rVV10": -3.07, "optB88-vdW": -3.28, "RPBE": -1.36}, {"member": "C49-TiSi₂(021)", "rev-vdW-DF2": -2.66, "r²SCAN+rVV10": -2.76, "optB88-vdW": -2.93, "RPBE": -1.07}, {"member": "C54-TiSi₂(111)", "rev-vdW-DF2": -2.69, "r²SCAN+rVV10": -2.7, "optB88-vdW": -2.97, "RPBE": -1.05}, {"member": "C54-TiSi₂(131)", "rev-vdW-DF2": -4.77, "r²SCAN+rVV10": -4.95, "optB88-vdW": -5.03, "RPBE": -2.85}, {"member": "TiN(100)", "rev-vdW-DF2": -3.5, "r²SCAN+rVV10": -3.74, "optB88-vdW": -3.87, "RPBE": -1.28}, {"member": "Ti₅Si₃(0001)", "note": "It has no spin in r²SCAN+rVV10, which would make the slab a stronger magnet. Its energy includes rev-vdW-DF2's change with spin less the clean slab's, of -0.04 eV. It had the program's warning on its electronic state: unconfirmed state.", "rev-vdW-DF2": -4.54, "r²SCAN+rVV10": -4.66, "optB88-vdW": -4.74, "RPBE": -2.56}, {"member": "γ-TiAl(110)", "rev-vdW-DF2": -3.17, "r²SCAN+rVV10": -3.26, "optB88-vdW": -3.44, "RPBE": -1.56}], "agreement": {"margin": 0.05, "all methods but RPBE": {"on_each_member's_sign": {"agree": 7, "disagree": 0}, "on_each_pair's_order": {"agree": 20, "disagree": 0, "too_close_to_tell": 1}}, "all methods": {"on_each_member's_sign": {"agree": 7, "disagree": 0}, "on_each_pair's_order": {"agree": 18, "disagree": 2, "too_close_to_tell": 1}}, "r²SCAN+rVV10 against rev-vdW-DF2": {"on_each_member's_sign": {"agree": 7, "disagree": 0}, "on_each_pair's_order": {"agree": 20, "disagree": 0, "too_close_to_tell": 1}, "mean_difference": -0.113, "mean_absolute_difference_as_percent_of_the_mean_size": 3.2, "mean_absolute_difference_in_changes_between_members_as_percent_of_their_mean_size": 9.3}, "optB88-vdW against rev-vdW-DF2": {"on_each_member's_sign": {"agree": 7, "disagree": 0}, "on_each_pair's_order": {"agree": 20, "disagree": 0, "too_close_to_tell": 1}, "mean_difference": -0.273, "mean_absolute_difference_as_percent_of_the_mean_size": 7.8, "mean_absolute_difference_in_changes_between_members_as_percent_of_their_mean_size": 5.3}, "RPBE against rev-vdW-DF2": {"on_each_member's_sign": {"agree": 7, "disagree": 0}, "on_each_pair's_order": {"agree": 18, "disagree": 2, "too_close_to_tell": 1}, "mean_difference": 1.8, "mean_absolute_difference_as_percent_of_the_mean_size": 51.8, "mean_absolute_difference_in_changes_between_members_as_percent_of_their_mean_size": 27.7}}}]}